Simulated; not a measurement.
{"formula": "NaTl2YCl6", "space_group": "P2_1/c", "property": "relaxed structure and formation energy", "method": {"name": "r²SCAN+rVV10", "program": "our DFT code"}, "notes": ["A learned potential took the relaxation's first steps, and DFT finished it. No distortion of lower symmetry was looked for, except any that an order of spins or orbitals brings, so the crystal may be unstable against one.", "The values with spin–orbit coupling rest on a further run, with no atom moved. All the others leave it out. In our tests on six compounds, our DFT code and VASP differed by 0.01 eV per atom on average in the coupling's effect on the formation energy.", "The hull is built from a list of measured and predicted phases of these elements, in the same method. Most of those were relaxed by a learned potential and then loosely by DFT, which in a few left the potential's cell as it was.", "In our tests the cohesive energies of 22 transition metals missed by 0.4 eV per atom on average, and a compound carries its elements' errors in proportion.", "Without spin–orbit coupling, which lowers free atoms of Tl, Pb, Bi and Po, the cohesive energy is too high.", "A label such as Cl1 counts that element's sites, in the structure's order.", "The formation energy is relative to bcc Na, hcp Tl, hcp Y (ferromagnetic in r²SCAN+rVV10, unlike the real metal; the moments lower that metal by about 40 meV per Y atom) and Cl₂ molecules.", "Our list of phases has no other structure of this formula, so none was compared.", "The gap of a halide in r²SCAN+rVV10 is typically 25 to 35% too narrow, by our tests.", "With spin–orbit coupling a gap in r²SCAN+rVV10 is usually too narrow, so it needn't be nearer the real one than the gap without."], "structure": {"cell": {"a": 7.154, "b": 7.517, "c": 12.55, "beta": 124.05}, "sites": [["Na", "2a", 0, 0, 0], ["Tl", "4e", 0.2281, 0.068, 0.7488], ["Y", "2d", 0.5, 0, 0.5], ["Cl", "4e", 0.1572, 0.1911, 0.4589], ["Cl", "4e", 0.2706, 0.7052, 0.4588], ["Cl", "4e", 0.3402, 0.0151, 0.254]], "relaxed_in": "r²SCAN+rVV10", "before_relaxation": {"source": "a calculated one from the Alexandria database", "space_group": "P2_1/c", "cell": {"a": 7.375, "b": 7.696, "c": 12.857, "beta": 124.57}, "sites": [["Na", "2a", 0, 0, 0], ["Tl", "4e", 0.2297, 0.0655, 0.7484], ["Y", "2d", 0.5, 0, 0.5], ["Cl", "4e", 0.1646, 0.1927, 0.4562], ["Cl", "4e", 0.2639, 0.7136, 0.4539], ["Cl", "4e", 0.3479, 0.0226, 0.2574]]}}, "values": {"formation_energy_eV_per_atom": -2.028, "energy_above_hull_meV_per_atom": 12, "cohesive_energy_eV_per_atom": 3.83, "band_gap_eV": 4.6, "gap_is_direct": false, "least_direct_gap_eV": 4.73, "density_g_per_cm3": 4.35, "volume_Å3_per_atom": 27.96, "magnetic_order": "none", "formation_energy_with_spin_orbit_eV_per_atom": -1.99, "band_gap_with_spin_orbit_eV": 4.31, "least_direct_gap_with_spin_orbit_eV": 4.44, "dimensions_of_bonding": 3, "is_polar": false, "nearest_neighbours_Å": {"Y–Cl": 2.63, "Na–Cl": 2.72, "Tl–Cl": 3.17}, "neighbours": {"Na": "6 Cl (2 at 2.72, 2 at 2.74 and 2 at 2.75 Å) [NaCl₆ octahedron]", "Tl": "8 Cl at 3.17 to 3.56 Å [1 more Cl at 4.09 Å]", "Y": "6 Cl at 2.63 Å [YCl₆ octahedron]", "Cl1": "1 Y at 2.63 Å, 1 Na at 2.75 Å and 3 Tl (1 at 3.18, 1 at 3.46 and 1 at 3.50 Å)", "Cl2": "1 Y at 2.63 Å, 1 Na at 2.74 Å and 3 Tl (1 at 3.22, 1 at 3.47 and 1 at 3.56 Å)", "Cl3": "1 Y at 2.63 Å, 1 Na at 2.72 Å and 2 Tl at 3.17 and 3.23 Å"}, "lowest_mixture_of_other_formulas": [{"formula": "Tl2YCl5", "space_group": "Pnma", "share_of_atoms": 0.8, "formation_energy_eV_per_atom": -2.012, "structure_is_from": "Alexandria"}, {"formula": "NaCl", "space_group": "Fm-3m", "share_of_atoms": 0.2, "formation_energy_eV_per_atom": -2.147, "structure_is_from": "the Materials Project"}], "energy_above_that_mixture_meV_per_atom": 12}, "notes_on_the_results": {"notes": ["Through its 6 Cl, Na shares faces with 2 Tl, edges with 4 Tl, and corners with 2 Tl and 6 Y. Through its 8 Cl, Tl shares faces with 1 Na and 1 Y, edges with 2 Na, 4 Tl and 2 Y, and corners with 1 Na, 6 Tl and 1 Y. Through its 6 Cl, Y shares faces with 2 Tl, edges with 4 Tl, and corners with 6 Na and 2 Tl.", "The relaxed crystal is itself among the listed phases, one from Alexandria.", "No moments survive from a start with parallel spins.", "The band gap is indirect, from a point near k = (0, 0.35, 0) to the zone-boundary point k = (0.5, 0, 0). The least direct gap lies at the zone-boundary point k = (0.5, 0, 0). Here k is in the reciprocal axes of the conventional cell."], "on_the_method": {"known_error": "On compounds with a large volume per atom in our tests, it missed measured formation enthalpies by 0.06 eV per atom and volumes by 1.7% on average. Its competing phases and elements may have used any of our builds. Put on one zero, their energies agreed within 0.13 meV per atom in nine of ten, but about one magnetic run in fifty ended in another state."}}, "run_times": {"relaxation_and_ground_state": ["The learned potential PET-MAD, first guess at the structure, which DFT may not use (20 atoms): 13 s on 4 vCPUs (Intel Xeon).", "Our DFT code, r²SCAN+rVV10 single point (20 atoms, 24 k-points, spin-polarised): 15 s on 16 vCPUs (Intel Xeon).", "Our DFT code, r²SCAN+rVV10 single point (20 atoms, 12 k-points): 14 s on 4 vCPUs (Intel Xeon).", "Our DFT code, r²SCAN+rVV10 relaxation, 2 runs (20 atoms): 13 s (24 k-points, 6 steps) and 13 s (72 k-points, 2 steps) on 16 vCPUs (Intel Xeon).", "Our DFT code, r²SCAN+rVV10 single point with band energies, 3 runs (20 atoms, 24 k-points): from 8 s (bands at 9 k-points) to 22 s (bands at 54 k-points) on 16 vCPUs (Intel Xeon), summing to 45 s.", "Our DFT code, r²SCAN+rVV10+SOC single point with band energies, 2 runs (20 atoms, 12 k-points): 30 s (with a search for the band edges over many further k-points) and 93 s (bands at 13 k-points) on 16 vCPUs (Intel Xeon).", "Together these used 58 vCPU-minutes."]}}